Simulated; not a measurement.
{"material": "amorphous SiO₂/largely crystalline HfO₂ with an oxide layer of 50% Dy and 50% Nd", "family": "dipole layers between amorphous silica and largely crystalline hafnia", "design": {"dopant": "Dy", "codopant": "Nd", "share": 50}, "added_cations_1e14_per_cm2": {"Dy": 3.63, "Nd": 3.63}, "method": "Learned potentials made this structure. NEP89 quenched the two films, and PET-MAD relaxed them, and then, with every mass set to 25 u, melted the middle of the stack at 5000 K, held it at 3200 K for 4.5 ps, cooled it to 1400 K in 9 ps and then to 100 K, and relaxed it. r²SCAN in our DFT code at 500 eV (PAW, Γ point, dipole correction) then relaxed it for up to 12 steps, towards 0.12 eV/Å. Atoms tagged 0 stayed where the potentials put them, and those tagged 2 moved as one body. The undoped stacks' and crystalline oxides' values were calculated beforehand in our DFT code, with the same PAW files. A threshold shift is the vacuum step of a blank, which is the same stack with a layer of HfO₂, less this stack's. The learned potential is poor for open 4f shells, so it melted Y in place of Dy, and only the DFT relaxation tells the two apart. There Dy is trivalent, with its 4f electrons held in the core, so their levels are left out of the gap. The learned potential is poor for open 4f shells, so it melted La in place of Nd, and only the DFT relaxation tells the two apart. There Nd is trivalent, with its 4f electrons held in the core, so their levels are left out of the gap.", "check_against_measurements": "This method missed its check: for six elements, differences between mean shifts were 0.32 V off, where 0.25 was allowed and predicting no change gives 0.44. That supports a large change's direction, and not its size. The other quantities are unchecked. Measured with Dy alone, in other stacks: about −0.25 V from a 1 nm cap, of which an unknown share reached the interface (Van Elshocht et al., Journal of Vacuum Science and Technology B 27, 209, 2009). No measured shift was compared for Nd.", "limits": "There is no silicon channel, gate metal or fixed charge, and the layer was put at the interface by hand. The potentials have no explicit long-range electrostatics. PET-MAD's energies favour large dipoles more than r²SCAN's do, so it probably exaggerates differences between layers. The slab's free faces can set its gap. The melt's height is fixed by an assumed volume for each oxide, which the added thickness mostly repeats.", "note": "This is one small glass. Its step scatters from glass to glass by 0.6 to 1.2 V, depending on the layer, so only the mean of many is a prediction. A state's shares are as our DFT code divides it among the atoms, and another division would give other shares.", "caution": "Some of these results are doubtful; see the notes after them.", "zero_of_the_shifts": "The blank only adds HfO₂ to HfO₂, which should shift nothing, yet its vacuum step lies 0.26 ± 0.05 V from that of the stack with no layer, for an unknown cause. So the zero of these shifts is unsure by about that much, and those from the blank were mostly more negative than the measured ones.", "threshold_shift_of_all_cells_V": {"mean": -0.592, "standard_error": 0.069, "cells": 128, "mean_from_the_stack_with_no_layer": -0.327}, "r2SCAN": {"vacuum_step_hafnia_less_silica_eV": -0.804, "slab_gap_eV": 4.064, "highest_filled_state_shares": {"Si": 0.03, "O": 0.95, "Hf": 0.0, "Dy": 0.01, "Nd": 0.01}, "lowest_empty_state_shares": {"Si": 0.12, "O": 0.52, "Hf": 0.0, "Dy": 0.01, "Nd": 0.35}, "threshold_shift_V": -1.048, "largest_force_left_eV_per_angstrom": 0.08, "dopants": {"Dy": {"effective_coordination_number": 4.85, "oxygen_bond_angstrom": 2.247, "share_of_its_oxygens_on_Si": 0.57, "share_of_its_oxygens_on_Hf": 0.43}, "Nd": {"effective_coordination_number": 5.02, "oxygen_bond_angstrom": 2.369, "share_of_its_oxygens_on_Si": 0.5, "share_of_its_oxygens_on_Hf": 0.5}}, "Si_O_Si_bridges": 39, "oxygens_on_one_Si": 18, "O_O_bonds": 0}, "structure_from_the_learned_potentials": {"cell_angstrom": [10.5, 10.5, 29.0], "elements": "Si Si Si O O O O O Si O O O O O O O O O Si O Si O O O Si O O O O O Si O Si O O Si Si O Si Si Si O O O Si O O O Si O O Si O Si Si O O O O O O O O Si O O O Si Si O Si Si Hf O O Hf Hf O Hf O O O O O O Hf O Hf O Hf Hf O O Hf Hf O O O O Hf O O Hf O O O O Hf Hf Hf O Hf O O O O O Hf O O O O O Hf O Hf Hf O Hf O O O Hf O Hf O O O O O Hf O O O O Dy Dy O Nd O O O Nd O Dy O Nd O O Nd O O Dy O", "tags": "10100011001001011011010010101011010110001111011001101101000110010101100012212221222112122222121212221112112111221111212111212122111122222121112111111111111111111111", "positions_angstrom": [[4.987, 7.905, 11.306], [5.356, 6.507, 5.702], [5.577, 1.426, 9.119], [4.18, 5.397, 5.541], [1.628, 4.806, 5.469], [1.114, 8.47, 7.636], [4.396, 1.259, 10.228], [4.843, 3.38, 14.97], [8.049, 5.33, 5.914], [6.78, 2.412, 8.366], [9.671, 0.688, 14.69], [6.089, 2.103, 5.85], [2.906, 4.525, 7.765], [2.738, 10.295, 11.639], [0.042, 10.028, 5.837], [0.206, 4.529, 11.815], [9.079, 5.862, 14.344], [6.75, 5.894, 5.108], [3.042, 5.549, 9.033], [6.117, 6.886, 11.868], [1.043, 8.726, 6.044], [5.472, 7.857, 9.644], [2.514, 9.02, 5.484], [9.442, 9.755, 8.17], [0.109, 1.928, 9.303], [4.476, 9.098, 7.388], [3.508, 7.372, 11.576], [7.927, 3.803, 6.422], [4.693, 1.227, 12.861], [8.487, 1.21, 6.619], [0.341, 4.636, 10.24], [0.895, 1.093, 10.413], [0.017, 8.71, 8.794], [1.041, 6.848, 14.04], [3.513, 2.834, 5.828], [1.579, 3.575, 16.434], [0.06, 9.966, 14.1], [0.571, 7.324, 5.383], [4.574, 1.642, 6.201], [4.758, 7.742, 8.222], [4.274, 0.347, 11.617], [9.078, 2.042, 9.827], [6.796, 0.774, 10.079], [5.169, 9.481, 11.629], [0.358, 5.767, 5.822], [0.765, 3.384, 9.337], [0.791, 9.057, 10.157], [5.62, 6.753, 7.284], [9.351, 6.058, 8.348], [1.639, 5.646, 9.962], [9.298, 5.038, 9.604], [4.083, 9.208, 5.807], [4.277, 5.046, 9.917], [10.134, 7.041, 14.75], [9.804, 0.37, 7.041], [9.578, 7.444, 9.114], [4.896, 7.964, 5.083], [0.142, 5.61, 7.443], [4.504, 1.344, 7.806], [8.2, 1.636, 12.372], [2.371, 3.819, 13.547], [0.369, 1.413, 7.746], [4.37, 0.25, 5.383], [3.527, 4.237, 14.582], [9.456, 5.36, 5.087], [1.251, 6.278, 18.321], [3.315, 7.041, 8.388], [1.213, 10.231, 11.202], [7.764, 1.908, 10.824], [8.207, 6.273, 7.234], [3.06, 4.377, 6.142], [7.349, 2.369, 6.83], [8.53, 5.018, 16.128], [9.938, 5.189, 23.861], [6.442, 7.996, 23.916], [8.161, 10.203, 19.703], [1.192, 9.147, 23.486], [9.94, 10.439, 23.862], [8.189, 3.896, 23.49], [3.443, 8.251, 16.717], [1.19, 7.677, 22.095], [1.189, 5.152, 21.903], [2.939, 5.189, 23.857], [9.617, 8.616, 14.436], [6.464, 3.818, 19.604], [2.94, 1.313, 22.387], [2.938, 1.073, 20.285], [8.192, 9.146, 23.49], [6.437, 2.746, 23.917], [6.439, 1.31, 22.392], [1.19, 3.897, 23.485], [8.188, 2.425, 22.104], [7.99, 3.456, 14.952], [2.941, 6.563, 22.387], [8.16, 4.822, 19.78], [4.698, 10.402, 21.904], [6.499, 6.295, 20.197], [2.941, 7.999, 23.912], [4.696, 5.153, 21.905], [4.69, 3.897, 23.487], [4.359, 3.663, 18.112], [2.898, 3.776, 20.101], [1.165, 10.113, 19.814], [8.191, 7.676, 22.101], [9.957, 9.024, 19.994], [6.609, 5.376, 16.502], [8.189, 5.15, 21.907], [6.68, 7.406, 18.286], [2.849, 7.521, 18.484], [2.941, 2.335, 18.62], [4.693, 7.677, 22.099], [9.938, 1.311, 22.39], [1.141, 0.991, 18.329], [3.079, 9.088, 19.733], [8.353, 8.756, 18.137], [4.699, 6.48, 18.25], [8.189, 10.4, 21.907], [9.918, 2.274, 18.568], [6.44, 5.187, 23.864], [9.872, 1.049, 20.234], [6.523, 1.035, 15.567], [8.354, 6.195, 18.284], [1.188, 10.402, 21.903], [10.035, 7.515, 18.49], [9.943, 7.998, 23.913], [4.76, 10.388, 19.802], [4.694, 9.147, 23.488], [1.188, 2.426, 22.096], [1.214, 4.939, 19.847], [1.215, 3.599, 18.1], [6.222, 9.037, 19.421], [10.007, 6.308, 20.23], [6.442, 6.56, 22.391], [4.691, 2.427, 22.098], [9.939, 6.562, 22.389], [6.441, 10.437, 23.866], [2.942, 10.439, 23.856], [9.909, 6.91, 16.401], [2.938, 2.749, 23.911], [2.7, 4.681, 16.012], [4.73, 4.922, 19.728], [8.423, 0.924, 18.079], [9.94, 2.748, 23.914], [2.957, 6.3, 20.247], [2.385, 2.151, 16.453], [6.322, 2.215, 13.728], [2.237, 5.911, 12.547], [9.958, 3.716, 20.002], [6.472, 5.359, 10.313], [6.883, 3.277, 11.044], [1.459, 9.875, 14.857], [0.256, 10.111, 12.494], [6.25, 2.783, 17.114], [6.341, 8.128, 16.449], [4.822, 6.664, 15.858], [6.475, 0.94, 20.252], [7.945, 9.921, 15.992], [4.008, 5.73, 14.064], [1.161, 8.858, 18.079], [9.918, 2.984, 13.615], [4.262, 0.812, 18.063], [0.118, 3.7, 15.788], [2.454, 10.278, 16.587], [8.573, 3.657, 17.833]]}, "structure_after_r2SCAN": {"cell_angstrom": [10.5, 10.5, 29.0], "elements": "Si Si Si O O O O O Si O O O O O O O O O Si O Si O O O Si O O O O O Si O Si O O Si Si O Si Si Si O O O Si O O O Si O O Si O Si Si O O O O O O O O Si O O O Si Si O Si Si Hf O O Hf Hf O Hf O O O O O O Hf O Hf O Hf Hf O O Hf Hf O O O O Hf O O Hf O O O O Hf Hf Hf O Hf O O O O O Hf O O O O O Hf O Hf Hf O Hf O O O Hf O Hf O O O O O Hf O O O O Dy Dy O Nd O O O Nd O Dy O Nd O O Nd O O Dy O", "tags": "10100011001001011011010010101011010110001111011001101101000110010101100012212221222112122222121212221112112111221111212111212122111122222121112111111111111111111111", "positions_angstrom": [[5.07, 7.89, 11.241], [5.356, 6.507, 5.702], [5.614, 1.391, 9.087], [4.18, 5.397, 5.541], [1.628, 4.806, 5.469], [1.114, 8.47, 7.636], [4.495, 1.259, 10.244], [5.283, 3.51, 14.654], [8.049, 5.33, 5.914], [6.78, 2.412, 8.366], [10.028, 0.619, 14.725], [6.089, 2.103, 5.85], [2.906, 4.525, 7.765], [2.844, 10.244, 11.534], [0.042, 10.028, 5.837], [0.281, 4.304, 11.744], [9.164, 5.948, 14.045], [6.75, 5.894, 5.108], [3.034, 5.551, 9.021], [6.171, 6.854, 11.842], [1.043, 8.726, 6.044], [5.55, 7.817, 9.602], [2.514, 9.02, 5.484], [9.442, 9.755, 8.17], [0.18, 1.964, 9.255], [4.476, 9.098, 7.388], [3.571, 7.407, 11.413], [7.927, 3.803, 6.422], [4.779, 1.141, 12.871], [8.487, 1.21, 6.619], [0.331, 4.609, 10.2], [1.069, 1.198, 10.337], [0.017, 8.71, 8.794], [1.159, 6.839, 13.536], [3.513, 2.834, 5.828], [1.955, 3.42, 16.021], [0.34, 9.93, 13.984], [0.571, 7.324, 5.383], [4.574, 1.642, 6.201], [4.758, 7.742, 8.222], [4.37, 0.303, 11.602], [9.141, 2.011, 9.745], [6.868, 0.681, 9.96], [5.289, 9.452, 11.595], [0.358, 5.767, 5.822], [0.752, 3.446, 9.188], [0.781, 9.126, 10.14], [5.62, 6.753, 7.284], [9.351, 6.058, 8.348], [1.616, 5.655, 9.934], [9.274, 5.042, 9.611], [4.083, 9.208, 5.807], [4.224, 5.024, 9.967], [10.34, 7.018, 14.384], [9.804, 0.37, 7.041], [9.606, 7.433, 9.121], [4.896, 7.964, 5.083], [0.142, 5.61, 7.443], [4.504, 1.344, 7.806], [8.365, 1.42, 12.219], [2.74, 3.664, 13.233], [0.369, 1.413, 7.746], [4.37, 0.25, 5.383], [3.863, 4.179, 14.248], [9.456, 5.36, 5.087], [1.73, 6.077, 17.912], [3.315, 7.041, 8.388], [1.323, 10.308, 11.105], [7.849, 1.782, 10.725], [8.207, 6.273, 7.234], [3.06, 4.377, 6.142], [7.349, 2.369, 6.83], [9.001, 4.912, 15.782], [10.432, 4.944, 23.426], [6.935, 7.751, 23.481], [8.617, 9.956, 19.293], [1.686, 8.902, 23.05], [10.434, 10.194, 23.427], [8.683, 3.652, 23.055], [3.934, 8.055, 16.29], [1.684, 7.432, 21.66], [1.682, 4.908, 21.468], [3.433, 4.945, 23.422], [9.838, 8.617, 14.218], [6.929, 3.602, 19.192], [3.434, 1.069, 21.952], [3.412, 0.869, 19.843], [8.686, 8.901, 23.055], [6.931, 2.502, 23.482], [6.933, 1.065, 21.957], [1.683, 3.652, 23.05], [8.681, 2.181, 21.668], [8.345, 3.348, 14.643], [3.435, 6.318, 21.952], [8.65, 4.582, 19.36], [5.192, 10.158, 21.469], [7.0, 6.074, 19.745], [3.435, 7.755, 23.477], [5.189, 4.909, 21.47], [5.184, 3.652, 23.052], [4.824, 3.475, 17.686], [3.356, 3.554, 19.658], [1.656, 9.909, 19.382], [8.684, 7.431, 21.666], [10.452, 8.805, 19.57], [7.076, 5.252, 16.288], [8.683, 4.905, 21.472], [7.182, 7.135, 17.838], [3.335, 7.309, 18.056], [3.409, 2.141, 18.159], [5.186, 7.433, 21.664], [10.432, 1.066, 21.954], [1.614, 0.782, 17.893], [3.572, 8.874, 19.304], [8.815, 8.52, 17.731], [5.159, 6.281, 17.824], [8.683, 10.156, 21.472], [10.373, 2.037, 18.16], [6.933, 4.942, 23.429], [10.356, 0.814, 19.803], [6.83, 0.963, 15.294], [8.905, 5.96, 17.862], [1.682, 10.158, 21.468], [10.534, 7.321, 18.086], [10.437, 7.754, 23.478], [5.239, 10.175, 19.356], [5.188, 8.902, 23.052], [1.682, 2.181, 21.661], [1.675, 4.718, 19.417], [1.618, 3.394, 17.683], [6.67, 8.819, 18.942], [10.49, 6.077, 19.814], [6.935, 6.316, 21.956], [5.184, 2.183, 21.662], [10.433, 6.317, 21.954], [6.934, 10.192, 23.431], [3.435, 10.195, 23.42], [10.398, 6.749, 16.012], [3.432, 2.504, 23.476], [3.053, 4.571, 15.683], [5.185, 4.712, 19.293], [8.848, 0.696, 17.69], [10.434, 2.504, 23.479], [3.446, 6.076, 19.815], [2.771, 2.003, 15.997], [6.548, 2.122, 13.495], [2.456, 5.772, 12.283], [10.433, 3.47, 19.606], [6.414, 5.233, 10.405], [6.951, 3.129, 11.07], [1.792, 9.687, 14.55], [0.38, 10.382, 12.418], [6.772, 2.738, 16.765], [6.812, 7.946, 16.028], [5.314, 6.475, 15.454], [6.959, 0.704, 19.831], [8.216, 9.817, 15.74], [4.235, 5.689, 13.701], [1.665, 8.662, 17.662], [10.159, 2.636, 13.386], [4.71, 0.608, 17.623], [0.489, 3.622, 15.378], [2.94, 10.062, 16.203], [9.018, 3.432, 17.464]]}, "notes_on_the_results": {"known_limit": "Where our DFT code holds a lanthanide's 4f shell in the core, it uses pslibrary's PAW files with an added f projector. That projector was set by agreement with VASP, so a repeat in VASP isn't wholly independent. "}, "run_times": ["melt and quench of 2 cells with the learned potential PET-MAD, 64 runs (164 atoms): 3,372 to 6,911 s each on 4 vCPUs (AMD EPYC).", "r²SCAN relaxation in our DFT code, 128 runs (164 atoms): 130 to 1,704 s each on 16 vCPUs (AMD EPYC, Intel Xeon).", "HSE06 single point in our DFT code, 4 runs (164 atoms): 450 to 790 s each on 16 vCPUs (AMD EPYC)."]}